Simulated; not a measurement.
{"formula": "Cs2PdCl2F4", "space_group": "I4/mmm", "property": "spin–orbit splittings at the band edges", "method": {"name": "r²SCAN with spin–orbit coupling", "program": "dft", "known_error": "In our tests on 11 semiconductors with no atom heavier than tellurium, r²SCAN's split-off energies were typically 5% under the measured ones (in Carrier and Wei, arXiv:cond-mat/0403409), while its gaps are usually too narrow, and its spin splittings have had only one test against measurement (Sakano et al., arXiv:1205.3005)."}, "notes": ["The bands, and so the gap, were made self-consistent with spin–orbit coupling, with no atom moved.", "The crystal has an inversion, which with time reversal keeps every level twofold, so no band's spins are split.", "Coordinates of k are in the reciprocal axes of the conventional cell.", "The remaining notes are on the crystal's structure and ground state.", "In our tests on compounds of Rh, Ir, Pd, Pt or Au with oxygen or a halogen, the gap in r²SCAN was typically 30 to 50% narrower than HSE06's, which may itself be too wide."], "values": {"r²SCAN_gap_without_the_coupling_eV": 1.83, "r²SCAN_gap_with_the_coupling_eV": 1.75, "valence_top_at": "zone-boundary point k = (0, 0, 1)", "conduction_bottom_at": "zone-boundary point k = (0, 0, 1)", "valence_spin_splitting_meV": 0, "valence_spin_splitting_coefficient_α_eV_Å": 0, "conduction_spin_splitting_meV": 0, "conduction_spin_splitting_coefficient_α_eV_Å": 0}, "structure": {"cell": {"a": 7.044, "c": 8.231}, "sites": [["Cs", "4d", 0, 0.5, 0.25], ["Pd", "2a", 0, 0, 0], ["Cl", "4e", 0, 0, 0.2812], ["F", "8h", 0.194, 0.194, 0]], "relaxed_in": "r²SCAN", "starting_structure": "a calculated one, made by putting other elements into a structure from the Materials Project or the Crystallography Open Database and relaxing it with the learned potential PET-OMat"}, "ground_state": {"method": "r²SCAN", "program": "dft", "energy_above_hull_meV_per_atom": 21, "magnetic_order": "none"}, "notes_on_the_results": {"notes": ["Without the coupling, neither edge is a threefold level that lies clear of the other bands, so no split-off energy is given."]}, "run_times": {"this_property": ["r²SCAN+SOC single point with band energies (9 atoms, 75 k-points, with a search for the band edges over many further k-points): 10 s on 16 vCPUs (Intel Xeon)."]}}